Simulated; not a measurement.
{"material": "amorphous SiO₂/largely crystalline HfO₂ with an oxide layer of 50% U and 50% Zr", "family": "dipole layers between amorphous silica and largely crystalline hafnia", "design": {"dopant": "U", "codopant": "Zr", "share": 50}, "added_cations_1e14_per_cm2": {"U": 3.63, "Zr": 3.63}, "method": "Learned potentials made this structure. NEP89 quenched the two films, and PET-MAD relaxed them, and then, with every mass set to 25 u, melted the middle of the stack at 5000 K, held it at 3200 K for 4.5 ps, cooled it to 1400 K in 9 ps and then to 100 K, and relaxed it. r²SCAN at 500 eV (PAW, Γ point, dipole correction) then relaxed it for up to 12 steps, towards 0.12 eV/Å. Atoms tagged 0 stayed where the potentials put them, and those tagged 2 moved as one body. The undoped stacks' and crystalline oxides' values were calculated beforehand in the DFT code, with the same PAW files. A threshold shift is the vacuum step of a blank, which is the same stack with a layer of HfO₂, less this stack's.", "check_against_measurements": "This method missed its check: for six elements, differences between mean shifts were 0.32 V off, where 0.25 was allowed and predicting no change gives 0.44. That supports a large change's direction, and not its size. The other quantities are unchecked. No measured shift was compared for U. No measured shift was compared for Zr.", "limits": "There is no silicon channel, gate metal or fixed charge, and the layer was put at the interface by hand. The potentials have no explicit long-range electrostatics. PET-MAD's energies favour large dipoles more than r²SCAN's do, so it probably exaggerates differences between layers. The slab's free faces can set its gap. The melt's height is fixed by an assumed volume for each oxide, which the added thickness mostly repeats.", "note": "This is one small glass. Its step scatters from glass to glass by 0.6 to 1.2 V, depending on the layer, so only the mean of many is a prediction. A state's shares are as the DFT code divides it among the atoms, and another division would give other shares.", "zero_of_the_shifts": "The blank only adds HfO₂ to HfO₂, which should shift nothing, yet its vacuum step lies 0.26 ± 0.05 V from that of the stack with no layer, for an unknown cause. So the zero of these shifts is unsure by about that much, and those from the blank were mostly more negative than the measured ones. This layer's mean shift is negative from the blank and positive from the stack with no layer, so the calculation doesn't show which way it moves a threshold.", "threshold_shift_of_all_cells_V": {"mean": -0.184, "standard_error": 0.067, "cells": 123, "mean_from_the_stack_with_no_layer": 0.084}, "r2SCAN": {"vacuum_step_hafnia_less_silica_eV": -0.861, "slab_gap_eV": 1.277, "highest_filled_state_shares": {"O": 0.94, "Si": 0.0, "Hf": 0.06, "U": 0.0, "Zr": 0.0}, "lowest_empty_state_shares": {"O": 0.11, "Si": 0.0, "Hf": 0.01, "U": 0.88, "Zr": 0.0}, "threshold_shift_V": 0.407, "largest_force_left_eV_per_angstrom": 0.081, "dopants": {"U": {"effective_coordination_number": 5.0, "oxygen_bond_angstrom": 2.046, "share_of_its_oxygens_on_Si": 0.43, "share_of_its_oxygens_on_Hf": 0.38}, "Zr": {"effective_coordination_number": 5.7, "oxygen_bond_angstrom": 2.123, "share_of_its_oxygens_on_Si": 0.17, "share_of_its_oxygens_on_Hf": 0.79}}, "Si_O_Si_bridges": 41, "oxygens_on_one_Si": 14, "O_O_bonds": 0}, "structure_from_the_learned_potentials": {"cell_angstrom": [10.5, 10.5, 30.0], "elements": "O O Si Si Si O O O Si O O Si O O Si O Si O Si Si O O O O O Si O Si O O O O Si O Si Si O O Si O O O O Si O O O O O O Si O O Si O O O O O O Si O Si O Si Si O O O Si Si O O O O O O O Hf O O Hf O Hf O Hf Hf O Hf O Hf Hf O O Hf O O O Hf O O O O O O Hf O O Hf O O Hf O O Hf O Hf O Hf O Hf Hf Hf O Hf O Hf O O O Hf O O O O O O O O O Hf O O Hf O O O U U O O O Zr O U O O O O O O O O Zr Zr O O O U Zr O O", "tags": "1110001110011001101110100001111000000010001001111010111100111110101110002211112111212211122112112221222112211121111121111221221112121211221111121111111111111111111111111111", "positions_angstrom": [[5.884, 0.153, 10.85], [9.972, 0.592, 12.725], [0.824, 6.471, 10.963], [5.177, 0.056, 6.867], [10.236, 8.836, 7.253], [8.065, 0.122, 8.566], [6.408, 10.24, 16.188], [2.172, 9.55, 9.812], [7.326, 4.179, 13.094], [1.141, 4.42, 7.646], [4.697, 5.555, 5.686], [0.812, 1.445, 12.363], [2.375, 2.598, 15.571], [2.021, 5.082, 5.282], [1.091, 3.98, 6.08], [3.771, 9.29, 11.855], [3.886, 6.599, 14.287], [6.965, 6.523, 6.83], [8.61, 9.166, 9.321], [4.807, 4.254, 9.406], [0.956, 6.189, 9.365], [5.476, 10.496, 8.43], [8.045, 7.595, 8.966], [4.266, 1.364, 6.468], [8.49, 2.088, 6.837], [3.159, 6.142, 5.812], [2.283, 10.496, 5.496], [5.162, 1.054, 9.697], [0.738, 5.104, 11.776], [1.15, 1.327, 10.742], [5.222, 5.382, 10.499], [9.384, 10.019, 6.457], [2.674, 8.983, 6.01], [4.204, 9.258, 6.588], [2.622, 1.268, 6.48], [8.585, 3.684, 6.494], [8.774, 4.814, 7.674], [2.877, 6.382, 7.399], [2.179, 0.666, 9.645], [6.706, 0.15, 6.261], [2.934, 7.616, 5.128], [1.292, 8.655, 6.842], [4.482, 5.155, 14.822], [8.154, 0.487, 6.988], [1.854, 2.555, 5.902], [8.521, 9.469, 10.903], [3.188, 4.497, 9.23], [6.545, 2.741, 12.952], [5.422, 2.705, 9.619], [9.471, 7.399, 7.06], [10.276, 4.355, 12.852], [7.084, 4.106, 5.903], [5.945, 7.92, 11.494], [2.655, 1.174, 14.81], [7.5, 4.436, 14.674], [1.568, 1.393, 17.967], [10.009, 3.853, 5.647], [5.543, 4.683, 8.05], [1.168, 9.302, 12.239], [10.039, 7.335, 11.424], [5.364, 9.426, 11.792], [6.634, 5.558, 12.571], [2.351, 8.847, 11.264], [2.164, 1.002, 8.04], [5.489, 6.344, 11.78], [2.068, 5.464, 8.463], [2.115, 1.076, 13.298], [3.62, 1.156, 10.128], [5.991, 2.616, 15.83], [8.352, 6.4, 7.692], [6.032, 5.204, 6.576], [10.206, 9.215, 8.834], [9.57, 3.231, 23.227], [2.064, 10.092, 22.608], [10.079, 1.622, 21.275], [9.862, 10.429, 16.373], [2.232, 7.251, 11.178], [4.547, 7.95, 14.891], [3.507, 8.492, 23.057], [8.078, 9.554, 14.071], [7.892, 4.379, 21.174], [9.142, 8.38, 19.643], [10.149, 8.575, 24.872], [6.093, 3.666, 21.927], [2.095, 1.497, 24.533], [3.276, 1.455, 22.87], [6.402, 10.057, 18.35], [5.257, 5.657, 22.05], [8.971, 4.81, 15.867], [4.324, 3.274, 23.023], [8.882, 1.312, 23.022], [0.744, 10.411, 20.926], [8.007, 6.862, 16.122], [7.006, 4.648, 23.768], [6.195, 10.469, 21.701], [2.734, 4.766, 17.089], [9.961, 6.925, 22.986], [7.408, 7.638, 24.798], [6.132, 6.512, 23.847], [2.313, 9.962, 19.483], [10.075, 10.067, 22.732], [1.7, 3.447, 22.734], [2.176, 8.543, 24.687], [6.989, 1.881, 22.31], [2.755, 8.484, 17.182], [0.821, 6.818, 24.447], [1.918, 6.707, 22.748], [2.103, 1.544, 21.055], [6.171, 7.234, 20.939], [2.725, 5.095, 20.996], [2.088, 4.922, 24.756], [3.334, 1.374, 19.331], [9.922, 3.1, 16.337], [10.205, 5.088, 14.28], [0.942, 10.067, 17.435], [7.976, 8.808, 17.972], [8.915, 5.135, 22.988], [0.351, 8.419, 20.918], [0.878, 3.231, 20.806], [2.347, 6.638, 14.843], [1.291, 6.652, 20.772], [3.218, 5.068, 23.048], [0.707, 3.28, 24.428], [4.869, 6.584, 19.515], [8.578, 8.435, 23.393], [10.091, 1.315, 24.715], [3.724, 8.402, 19.142], [10.442, 5.006, 21.319], [7.926, 8.854, 21.169], [7.574, 10.228, 23.391], [3.882, 4.772, 19.206], [10.111, 5.106, 24.768], [10.182, 10.069, 19.15], [5.592, 8.283, 22.61], [7.627, 6.731, 22.395], [7.998, 4.834, 17.776], [4.137, 6.658, 24.108], [4.503, 10.416, 23.295], [2.312, 6.714, 18.94], [6.985, 0.595, 19.856], [8.93, 4.948, 19.535], [4.534, 1.068, 20.994], [5.508, 9.043, 20.073], [0.883, 10.165, 24.321], [8.224, 1.712, 14.888], [10.141, 8.219, 14.358], [4.281, 0.929, 14.924], [9.634, 9.029, 12.631], [1.616, 6.712, 16.806], [3.173, 8.01, 21.104], [2.24, 10.378, 15.724], [0.497, 2.921, 12.88], [8.791, 8.856, 15.863], [2.318, 3.332, 19.319], [4.452, 3.628, 16.176], [5.334, 8.228, 17.557], [7.57, 6.729, 19.505], [4.236, 2.685, 17.92], [5.177, 3.719, 20.181], [5.266, 5.139, 17.483], [4.369, 10.485, 18.085], [8.754, 4.124, 12.312], [5.732, 10.081, 13.26], [4.335, 9.557, 16.047], [6.687, 6.587, 17.627], [4.163, 6.478, 12.708], [10.275, 3.533, 19.082], [10.111, 6.592, 19.41], [6.751, 0.984, 14.26], [1.051, 3.236, 17.301], [0.234, 5.372, 17.025], [0.138, 8.09, 17.058]]}, "structure_after_r2SCAN": {"cell_angstrom": [10.5, 10.5, 30.0], "elements": "O O Si Si Si O O O Si O O Si O O Si O Si O Si Si O O O O O Si O Si O O O O Si O Si Si O O Si O O O O Si O O O O O O Si O O Si O O O O O O Si O Si O Si Si O O O Si Si O O O O O O O Hf O O Hf O Hf O Hf Hf O Hf O Hf Hf O O Hf O O O Hf O O O O O O Hf O O Hf O O Hf O O Hf O Hf O Hf O Hf Hf Hf O Hf O Hf O O O Hf O O O O O O O O O Hf O O Hf O O O U U O O O Zr O U O O O O O O O O Zr Zr O O O U Zr O O", "tags": "1110001110011001101110100001111000000010001001111010111100111110101110002211112111212211122112112221222112211121111121111221221112121211221111121111111111111111111111111111", "positions_angstrom": [[5.99, 0.125, 10.828], [10.182, 0.545, 12.727], [0.972, 6.433, 10.948], [5.177, 0.056, 6.867], [10.236, 8.836, 7.253], [8.065, 0.122, 8.566], [6.795, 10.155, 16.15], [2.301, 9.483, 9.773], [7.556, 4.112, 13.079], [1.141, 4.42, 7.646], [4.697, 5.555, 5.686], [1.046, 1.369, 12.372], [2.755, 2.478, 15.55], [2.021, 5.082, 5.282], [1.091, 3.98, 6.08], [3.954, 9.218, 11.821], [4.194, 6.484, 14.315], [6.965, 6.523, 6.83], [8.62, 9.161, 9.329], [4.82, 4.229, 9.397], [0.981, 6.23, 9.348], [5.476, 10.496, 8.43], [8.056, 7.589, 8.978], [4.266, 1.364, 6.468], [8.49, 2.088, 6.837], [3.159, 6.142, 5.812], [2.283, 10.496, 5.496], [5.224, 1.032, 9.704], [0.914, 5.038, 11.705], [1.263, 1.249, 10.742], [5.296, 5.309, 10.509], [9.384, 10.019, 6.457], [2.674, 8.983, 6.01], [4.204, 9.258, 6.588], [2.622, 1.268, 6.48], [8.585, 3.684, 6.494], [8.774, 4.814, 7.674], [2.877, 6.382, 7.399], [2.266, 0.606, 9.622], [6.706, 0.15, 6.261], [2.934, 7.616, 5.128], [1.292, 8.655, 6.842], [4.845, 5.06, 14.821], [8.154, 0.487, 6.988], [1.854, 2.555, 5.902], [8.596, 9.425, 10.934], [3.2, 4.511, 9.242], [6.752, 2.677, 12.973], [5.446, 2.683, 9.602], [9.471, 7.399, 7.06], [10.51, 4.264, 12.805], [7.084, 4.106, 5.903], [6.096, 7.832, 11.436], [3.015, 1.062, 14.766], [7.77, 4.37, 14.659], [1.982, 1.259, 17.952], [10.009, 3.853, 5.647], [5.543, 4.683, 8.05], [1.366, 9.255, 12.216], [10.193, 7.293, 11.437], [5.553, 9.354, 11.76], [6.836, 5.462, 12.514], [2.538, 8.783, 11.22], [2.164, 1.002, 8.04], [5.664, 6.262, 11.755], [2.068, 5.464, 8.463], [2.363, 0.982, 13.296], [3.688, 1.104, 10.148], [6.408, 2.462, 15.854], [8.352, 6.4, 7.692], [6.032, 5.204, 6.576], [10.206, 9.215, 8.834], [10.074, 3.085, 23.206], [2.568, 9.945, 22.588], [10.554, 1.467, 21.238], [10.272, 10.302, 16.34], [2.395, 7.185, 11.155], [4.892, 7.826, 14.893], [4.011, 8.346, 23.036], [8.375, 9.503, 14.092], [8.381, 4.234, 21.136], [9.622, 8.223, 19.613], [10.653, 8.429, 24.851], [6.596, 3.513, 21.912], [2.599, 1.35, 24.513], [3.78, 1.309, 22.85], [6.851, 9.96, 18.352], [5.763, 5.514, 22.024], [9.298, 4.668, 15.819], [4.828, 3.127, 23.002], [9.385, 1.166, 23.002], [1.226, 10.252, 20.92], [8.384, 6.756, 16.128], [7.509, 4.502, 23.747], [6.69, 10.325, 21.698], [3.099, 4.632, 17.103], [10.465, 6.779, 22.965], [7.911, 7.492, 24.778], [6.636, 6.366, 23.826], [2.796, 9.826, 19.486], [10.579, 9.92, 22.711], [2.204, 3.301, 22.713], [2.68, 8.397, 24.666], [7.483, 1.732, 22.293], [3.13, 8.342, 17.186], [1.325, 6.672, 24.426], [2.422, 6.561, 22.728], [2.567, 1.396, 21.046], [6.662, 7.091, 20.929], [3.23, 4.976, 20.976], [2.591, 4.776, 24.736], [3.794, 1.233, 19.334], [10.303, 2.981, 16.292], [10.466, 5.008, 14.225], [1.348, 9.949, 17.405], [8.41, 8.712, 17.966], [9.418, 4.989, 22.967], [0.818, 8.257, 20.893], [1.334, 3.066, 20.803], [2.686, 6.51, 14.941], [1.76, 6.495, 20.779], [3.722, 4.922, 23.027], [1.211, 3.134, 24.407], [5.395, 6.435, 19.45], [9.081, 8.288, 23.373], [10.595, 1.169, 24.694], [4.2, 8.278, 19.143], [10.924, 4.87, 21.29], [8.41, 8.723, 21.129], [8.078, 10.082, 23.37], [4.347, 4.618, 19.213], [10.615, 4.96, 24.747], [10.66, 9.91, 19.128], [6.095, 8.137, 22.589], [8.13, 6.593, 22.366], [8.41, 4.708, 17.762], [4.641, 6.512, 24.088], [5.006, 10.27, 23.274], [2.822, 6.566, 18.949], [7.443, 0.487, 19.834], [9.392, 4.816, 19.497], [5.003, 0.922, 20.974], [6.002, 8.902, 20.031], [1.387, 10.019, 24.3], [8.57, 1.61, 14.744], [10.381, 8.119, 14.3], [4.657, 0.863, 14.846], [9.836, 8.99, 12.611], [1.994, 6.581, 16.919], [3.694, 7.871, 21.085], [2.675, 10.255, 15.699], [0.775, 2.858, 12.867], [9.134, 8.76, 15.869], [2.794, 3.174, 19.334], [4.844, 3.49, 16.131], [5.756, 8.113, 17.503], [8.071, 6.605, 19.482], [4.658, 2.565, 17.876], [5.653, 3.575, 20.159], [5.681, 4.972, 17.409], [4.804, 10.354, 18.059], [8.98, 4.02, 12.292], [6.03, 9.921, 13.214], [4.743, 9.432, 16.043], [7.081, 6.442, 17.645], [4.366, 6.393, 12.727], [10.743, 3.405, 19.056], [10.632, 6.435, 19.325], [7.032, 0.903, 14.231], [1.428, 3.095, 17.283], [0.601, 5.256, 16.936], [0.508, 7.965, 17.035]]}, "run_times": ["melt and quench of 2 cells with the learned potential PET-MAD, 64 runs (172 atoms): 4,223 to 6,069 s each on 4 vCPUs (AMD EPYC).", "r²SCAN relaxation, 127 runs (172 atoms): 439 to 5,403 s each on 16 vCPUs (AMD EPYC, Intel Xeon).", "HSE06 single point, 4 runs (172 atoms): 706 to 1,193 s each on 16 vCPUs (AMD EPYC, Intel Xeon)."]}